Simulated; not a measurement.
{"film": "NbSi2", "face": "NbSi₂(10-12)", "precursor": "NbCp(CO)4", "co_reactants": ["SiH4"], "abbreviations": {"CpH": "cyclopentadiene, C5H6", "Cp": "cyclopentadienyl, C5H5"}, "about": "A calculated cycle of thermal atomic layer deposition (ALD), in growth on one face of the film itself, so it says nothing of nucleation on another material. Its values are calculated, and use a measurement only where they say so. The precursor and the process may never have been tried, and volatility wasn't calculated. * marks an adsorbed species, (g) a gas and (s) a solid. Formulas show which atoms are joined, and no multiple bonds.", "caveat": "In rev-vdW-DF2's tests of this slab with Cl, CO and an adatom, a finer k-mesh than the energies' moved an energy of adsorption by up to 0.006 eV (0.5%), a wider cell (where the site was the same) by 0.01 eV (1.0%), and more held layers by 0.03 eV (2.5%), where the percentages are of those energies' mean size.", "series": ["Thermal ALD on NbSi₂(10-12) with SiH4, in which the metal's precursor changes", "Thermal ALD on NbSi₂(10-12) from NbCp(CO)4, in which the co-reactant changes", "Thermal ALD from NbCp(CO)4 and SiH4, in which the film or its face changes"], "conditions": "NbCp(CO)4 at 10 Pa for 2 s, then SiH4 at 100 Pa for 10 s, each followed by 5 s in vacuum.", "method": {"slab": "The slab was cut from the crystal at rev-vdW-DF2's lattice (a = 4.810, c = 6.607 Å), and is 7.6 Å thick, with its lowest 52% of atoms held and Si outermost. In rev-vdW-DF2 it had the lowest surface energy, by only 1 to 3%, of 24 endings of 6 low-index faces that aren't polar, each in its smallest cell, at chemical potentials midway between those of the film's equilibria with its two neighbouring solids.", "dft": "Plane-wave PAW DFT in our DFT code. Each adsorbed fragment and each step was calculated alone on a slab about 11 to 14 Å wide. Learned potentials proposed poses and paths, and rev-vdW-DF2 gave the structures and the adsorbates' harmonic vibrations. r²SCAN+rVV10, optB88-vdW and RPBE are single points on those. optB88-vdW is close kin to rev-vdW-DF2, so their agreement shows little. RPBE has no dispersion, and can leave a molecule unbound on those structures, which acts as a false barrier to its landing, so its kinetics means little for bulky precursors.", "network": "The steps were listed by rule: the loss of each ligand, the scissions of small fragments, chosen transfers of H and of ligands, and the ways to volatile products. A step outside that list may be faster. A metal complex or silane that any of our cycles doses is taken only in the pose in which it lands, even where a step makes it on the face. Some have a form that is lower by 0.2 to about 2 eV, so such a step can be far too slow. A larger ligand breaks down only by the one or two routes that a rough search with the learned potential PET-MAD found easiest, and takes H in one order. That choice matters: for one Ru precursor, adding other cycles' carbon fragments cut the growth 7 to 600 times, and the precursor's own deposition thousands of times.", "rates": "Harmonic transition-state theory, on the adsorbates' own modes less a saddle's lowest, with those under 50 cm⁻¹ raised to that, and ideal gases with their full entropy. There's no tunnelling, and equivalent paths count once. Diffusion and a molecule's landing in its adsorbed state are assumed to have no barrier. An atom joins or leaves a solid, with no barrier, as a bare adatom. On a flat face a lone one usually lies well above the solid, so the last ligand may leave more easily at a real step or island. A metal atom can also do so with one of the face's O, as at a kink, and in a further run with one halogen. Either can give etching, which may or may not be real. Where DFT's layers of a compound film's own elements, or of Al or Zn, gather into islands, atoms also pass straight between those and the solids, which can speed etching as well as growth, though a step's values are a lone adatom's. Other atoms first have to leave theirs.", "simulation": "Our own mean-field rate equations, with 15 sites a nm² and nothing fitted to measurements, ran from the clean face for up to 100 cycles. Residues can go on building up for thousands, so even a growth that isn't marked as still changing may later fall, or stop. By-products never return, one with a metal, Si or B but no C or H leaves no faster than its vapour pressure in that functional allows (where it isn't also a reactant, and the calculated solids and 100 Pa of O2 can make it up; RPBE's is often many powers of ten above the others', and can give false etching), and the face keeps its structure. In a cycle, residues stay on top and block the face, and a solid that their chemical potentials favour is only noted. The precursor was also run by itself, on the steps that all its cycles on this face share, and once more with its metal's carbides, nitrides, oxides and phosphides free to grow and one atomic layer of the film within reach. Any carbon of its own can also become graphite, with no barrier, in a third such run, and in no other. In those three its own O, and its N except on a nitride, are crowded as its other fragments are. No other solid has a surface of its own, so the model can miss the growth of an oxide that ends a real window. The cycles ended sooner only where they repeated exactly, or were very slow to integrate. Any others are marked as still changing if their deposit varied by over 5% plus 0.005 atoms a nm² in the last 30, unless they swing. A swing's mean can depend on the time steps. The metal and each calculated compound of the film's two elements can grow, with no barrier to nucleation or to mixing, though a bare metal atom reaches a compound only through its pure solid, and one atomic layer of the earlier film can react in each cycle, or in the whole of a reactant's run by itself. Many windows rest on that depth. Si or B that nothing takes up stays adsorbed, so its dose limits itself by assumption. Bare foreign adatoms that are under 1e-20 a site name no solid, unless the face also holds islands of them, or bare carbon chains.", "crowding": "A fragment's binding weakens as in DFT's layers of it, or of one with the same two or more atoms other than H, and steeply beyond the densest, which a small cell can make too sharp for a large ligand. Any other, and NH3, is raised by the layer's spreading pressure times its van der Waals footprint, and if it's volatile by at most its binding. Any attraction in DFT's layers is left out, unless single atoms gather into islands. A gas with a calculated vapour pressure counts as volatile above 1e-4 Pa, a sharp switch that can itself start or stop the growth. Only this cycle's own layers lend their curves, so another cycle on this face may crowd the same fragment differently. A molecule that may lie on top of the layer takes almost no room, so one that evaporates slowly can pile up past a layer. A metal complex's saddle is raised as its reactants are, and any other by the mean of its two sides. There are no hydrogen bonds between unlike species, so NH3 and H2O are hindered too much. In 5678 of our rev-vdW-DF2 calculations of a fragment or a saddle in a layer of another, made after this rule was chosen, the mean rise was 0.52 eV, and 0.80 eV by this rule, whose mean error was 0.50 eV (77% of the rises' mean size). 40% of those layers were of O, CO, Cl or F, and 75% on pure metals. A full layer can jam, since a step's products need their whole size in it, which can give a false lack of growth. Growth can be very sensitive to those sizes: making one residue 7% smaller cut one cycle's a hundredfold, and giving fragments that differ only in H their own sizes, in place of one, moved some onsets by over 200 K, in several functionals alike. The model also assumes that H crowds only H, that bare metal atoms crowd only each other, that a co-reactant's own O, N, halogen, Si, B, Al or Zn species crowd only each other (but for O beside a halide or oxide precursor), and that all the rest crowd each other. In DFT's layers those groups do crowd each other. The assumption stands in for a real layer's defects and for reactions on top of it, so the groups' amounts can add up to more than a real face holds. One further run has a single group. Where a layer was calculated in two cells, and its lone fragment binds more strongly in the wider one than in the narrower, that gain is left out, as is any smaller repulsion."}, "checks_against_measurements": ["This model missed our pass mark against published processes (70% of each outcome right, and temperatures within 50 K, better than guessing their median and 75% in order). So did an earlier version, whose cases guided its changes. It ran at its own doses, on flat faces, and is fitted to no case, but wasn't built blind to any. Growth counted, self-limited or not, at any temperature that the paper tried, unless one foreign solid stayed favoured. The figures are rev-vdW-DF2's. Its new cases are too few for a pass. Of 6 processes that grew the metal, it grew it in 3, but all of those are just old cases with one more dose. In 6 that grew an oxide or a nitride, it grew no metal, but nothing else either. For 7 precursors, its temperatures of decomposition were a mean 219 K from the published ones (42% of the absolute temperature; +162 K with its sign), or 120 K (23%; +40 K) if their carbon can become graphite, against 85 K for guessing their median. Many of the published ones are only upper bounds, and one is disputed. On the old cases, which are no test of the changes, it grew the metal in 19 of the 24 that did (RPBE in 4, and rev-vdW-DF2 in 2 if every adsorbate crowds every other), and wrongly in 3 of the 11 that didn't. It was off by 78 K (16%; +58 K) in 18 lowest reported temperatures of growth, against 47 K for guessing, and by 267 K (50%; +255 K) in 8 of decomposition, or 126 K (24%; +37 K) with graphite, against 86 K. Temperatures outside 50 to 650 °C count as those ends, and without graphite 9 of the 15 precursors didn't decompose below 650 °C. Most of the processes that grew the metal burn the ligands of Ru, Rh or Ir, and none confirms the model's growth from a chloride, or of a silicide or an aluminide.", "Against the tabulated enthalpies of 26 whole reactions of 12 precursors (halides, carbonyls and RuO₄), for each molecule of precursor, the mean absolute error was 1.57 eV (47% of the mean size) in rev-vdW-DF2, 1.59 (47%) in r²SCAN+rVV10, 1.94 (57%) in optB88-vdW and 1.76 (52%) in RPBE. Every one was too far uphill in every method, so the methods' spread doesn't show this error. VASP repeated three of them in all but RPBE, and was a further 0.05 to 0.36 eV uphill (2% to 13% of the error). In rev-vdW-DF2, 93 differences between them of over 0.3 eV (5.1 on average) were 15% off, and 95% had the right sign. So rev-vdW-DF2 missed our pass mark (0.5 eV and 15%). For 3 that burn two precursors' ligands, the mean absolute error was 5.53 eV (8.9% of the mean size) in rev-vdW-DF2, 4.46 (7.1%) in r²SCAN+rVV10, 5.67 (9.1%) in optB88-vdW and 4.88 (7.8%) in RPBE. So rev-vdW-DF2 missed our pass mark (the same).", "Against 15 barriers of small molecules on Ru, Rh, Ir and NiAl, derived from measurements (three are those of functionals that match molecular beams, one of them RPBE), the mean absolute error was 0.41 eV (46% of the mean size) in rev-vdW-DF2, 0.50 (55%) in r²SCAN+rVV10, 0.35 (39%) in optB88-vdW and 0.16 (18%) in RPBE. On average rev-vdW-DF2 put the 7 from the gas 0.56 eV (77%) too low, the 5 splittings on the surface 0.29 eV (31%) too low and the 3 recombinations 0.28 eV (22%) too high. In rev-vdW-DF2, 29 differences between them of over 0.2 eV (0.87 on average) were 58% off, and 86% had the right sign. So rev-vdW-DF2 missed our pass mark (0.2 eV and 25%, with differences under 50% off and 85% right in sign). RPBE met it. Trends between faces are barely tested. No measured case had a halogen, a precursor or a large ligand, or was on Mo or a silicide.", "Against 9 binding energies of H, O and small molecules on Ru, Rh and Ir, derived from measurements, the mean absolute error was 0.33 eV (29% of the mean size) in rev-vdW-DF2, 0.49 (43%) in r²SCAN+rVV10, 0.33 (29%) in optB88-vdW and 0.29 (25%) in RPBE. In rev-vdW-DF2, all of them were too strong. RPBE's error is mostly that of NH₃ and two alkanes, which it binds too weakly or not at all. In rev-vdW-DF2, 7 differences between them of over 0.2 eV (0.61 on average) were 25% off, and 100% had the right sign. So rev-vdW-DF2 missed our pass mark (0.2 eV and 25%, with differences under 50% off and 85% right in sign). Trends between faces are barely tested. No measured case had a halogen, a precursor or a large ligand, or was on Mo or a compound."], "this_network": {"fragments": 82, "steps": {"with a saddle": 110, "with no saddle on their lowest proposed path": 2, "with an estimated top": 2}, "layers": 16}, "how_steps_are_given": "Each functional's list is the reaction energy and the barrier (electronic, in eV), and log10 of the rate constant per second at 200, 300 and 400 °C. All are for the bare face, and count from reactants that lie apart, so crowding changes them. A rate is the constant times each reactant's coverage, and a landing's is for one site at its dose's pressure. The bonds and the prefactor are rev-vdW-DF2's, and the prefactor goes with the electronic barrier at 300 °C. The lists of fastest steps rank only scissions, chosen transfers and desorption, and not additions or most other reverse steps, which may be faster.", "cycle": {"simulation": "rev-vdW-DF2's at 400 °C", "outcome": "no growth of NbSi2, with solid SiC favoured", "route": "A closed route for one unit of film, which doesn't run at any useful rate. It's pieced together from the commonest steps in any of that simulation's cycles, with a preference for taking up a co-reactant and for ordinary by-products.", "net": {"reaction": "NbCp(CO)4(g) + 2 SiH4(g) → NbSi2(s) + 5/3 CH3CCH(g) + 4 CO(g) + 19/6 H2(g)", "electronic energy, and free energy at 200, 300 and 400 °C with each gas at 1 bar, in eV": {"rev-vdW-DF2": [4.11, -0.07, -0.88, -1.69], "r²SCAN+rVV10": [4.34, 0.17, -0.64, -1.45], "optB88-vdW": [4.4, 0.22, -0.59, -1.39], "RPBE": [3.64, -0.54, -1.35, -2.15]}, "agreement": "The functionals agree on the sign at 300 °C, where they differ by up to 0.76 eV, or 88% of its mean size.", "by_other_methods": {"about": "Enthalpy at 298 K, partly from measurement. The gases and the solid's free atoms are in each method, in Gaussians, with rev-vdW-DF2's vibrations. The atoms condense by their elements' measured enthalpies of sublimation (CRC Handbook, 2000), and a compound forms from its elements in rev-vdW-DF2. It has no spin–orbit coupling, whose lowering of a heavy atom would put deposition further downhill. No rate or simulation uses it. Against the tabulated enthalpies of 12 reductions of gaseous halides and oxides by H₂, the mean absolute error was 0.46 eV (20% of the mean size) in ωB97M-V, 0.55 (23%) in ωB97M(2) and 0.35 (15%) in CCSD(T). So ωB97M-V missed our pass mark (0.5 eV and 15%). On the 26 reactions by which the slabs' methods were checked, the mean absolute error was 0.72 eV (21% of the mean size) in ωB97M-V, 0.85 (25%) in ωB97M(2) and 0.32 (9.4%) in CCSD(T). On the 3 that burn ligands, the mean absolute error was 1.68 eV (2.7% of the mean size) in ωB97M-V, 1.68 (2.7%) in ωB97M(2) and 0.32 (2.1%) in CCSD(T) (on the 1 that gave a value). No scored case had Rh or Ir.", "enthalpy_at_25_°C_eV": {"CCSD(T)": 2.0, "ωB97M-V": 1.8, "ωB97M(2)": 2.4}}}, "doses": [{"dose": "NbCp(CO)4", "sum": "NbCp(CO)4(g) → Nb(cyclo[CCHCHCHCH])* + 4 CO(g) + 1/2 H2(g)", "steps": [{"step": "NbCp(CO)4(g) → NbCp(CO)4*", "rev-vdW-DF2": [-1.59, 0.0, 3.7, 3.6, 3.6], "r²SCAN+rVV10": [-1.74, 0.0, 3.7, 3.6, 3.6], "optB88-vdW": [-1.5, 0.0, 3.7, 3.6, 3.6], "RPBE": [0.58, 0.58, -9.5, -8.3, -7.4]}, {"step": "NbCp(CO)4* → NbCp(CO)3* + CO*", "rev-vdW-DF2": [-1.4, 0.34, 9.6, 10.2, 10.7], "r²SCAN+rVV10": [-1.46, 0.41, 8.8, 9.6, 10.1], "optB88-vdW": [-1.44, 0.34, 9.7, 10.3, 10.7], "RPBE": [-1.5, 0.34, 9.6, 10.2, 10.7], "bonds_at_the_saddle": "Nb–C 2.87 Å", "log10_prefactor": 13.2}, {"step": "NbCp(CO)3* → NbCp(CO)2* + CO*", "rev-vdW-DF2": [-0.62, 0.45, 8.9, 9.7, 10.2], "r²SCAN+rVV10": [-0.75, 0.46, 8.8, 9.6, 10.2], "optB88-vdW": [-0.55, 0.5, 8.3, 9.2, 9.8], "RPBE": [-0.55, 0.32, 10.3, 10.8, 11.2], "bonds_at_the_saddle": "Nb–O 3.18 Å", "log10_prefactor": 13.6}, {"step": "NbCp(CO)2* → NbCp(CO)* + CO*", "rev-vdW-DF2": [-0.51, 0.34, 9.1, 9.8, 10.2], "r²SCAN+rVV10": [-0.44, 0.44, 8.1, 8.9, 9.5], "optB88-vdW": [-0.52, 0.43, 8.1, 9.0, 9.5], "RPBE": [-0.46, 0.51, 7.4, 8.3, 9.0], "bonds_at_the_saddle": "Nb–C 2.37 Å", "log10_prefactor": 12.8}, {"step": "NbCp(CO)* → Nb(Cp)* + CO*", "note": "Its lowest proposed path had no saddle. Any further barrier is the height of a pose on that path over the lowest one.", "rev-vdW-DF2": [-0.18, 0.31, 10.2, 10.8, 11.3], "r²SCAN+rVV10": [-0.2, 0.31, 10.3, 10.9, 11.3], "optB88-vdW": [-0.08, 0.36, 9.7, 10.4, 10.9], "RPBE": [-0.82, 0.0, 13.0, 13.1, 13.1], "log10_prefactor": 13.6}, {"step": "Nb(Cp)* → Nb(cyclo[CCHCHCHCH])* + H*", "rev-vdW-DF2": [0.16, 1.55, -2.4, 0.1, 2.0], "r²SCAN+rVV10": [0.12, 1.67, -3.8, -1.0, 1.0], "optB88-vdW": [0.2, 1.66, -3.7, -0.9, 1.1], "RPBE": [0.36, 1.77, -4.8, -1.8, 0.3], "bonds_at_the_saddle": "C–H 1.71 Å", "log10_prefactor": 13.8}, {"step": "CO* → CO(g)", "times": "4", "rev-vdW-DF2": [1.41, 1.41, 1.3, 3.7, 5.4], "r²SCAN+rVV10": [1.46, 1.46, 0.8, 3.3, 5.1], "optB88-vdW": [1.37, 1.37, 1.7, 4.1, 5.8], "RPBE": [1.02, 1.02, 5.4, 7.2, 8.4], "log10_prefactor": 16.2}, {"step": "2 H* → H2*", "times": "1/2", "note": "Its top is the highest of several saddles.", "rev-vdW-DF2": [0.68, 1.35, -0.7, 1.9, 3.7], "r²SCAN+rVV10": [0.78, 1.51, -2.5, 0.4, 2.5], "optB88-vdW": [0.68, 1.31, -0.3, 2.2, 4.0], "RPBE": [0.61, 0.1, 2.6, 4.3], "bonds_at_the_saddle": "H–H 0.77 Å", "log10_prefactor": 13.7}, {"step": "H2* → H2(g)", "times": "1/2", "rev-vdW-DF2": [0.23, 0.23, 13.0, 13.1, 13.1], "r²SCAN+rVV10": [0.3, 0.3, 12.4, 12.8, 13.1], "optB88-vdW": [0.16, 0.16, 13.0, 13.1, 13.1], "RPBE": [0.02, 0.02, 13.0, 13.1, 13.1], "log10_prefactor": 15.1}]}, {"dose": "SiH4", "sum": "Nb(cyclo[CCHCHCHCH])* + 2 SiH4(g) → NbSi2(s) + 5/3 CH3CCH(g) + 8/3 H2(g)", "steps": [{"step": "Nb(cyclo[CCHCHCHCH])* → Nb* + cyclo[CCHCHCHCH]*", "note": "Its top is the highest of several saddles.", "rev-vdW-DF2": [1.46, 2.76, -15.9, -10.8, -7.2], "r²SCAN+rVV10": [1.2, 2.89, -17.2, -11.9, -8.2], "optB88-vdW": [1.45, 2.73, -15.5, -10.5, -7.0], "RPBE": [1.72, 2.91, -17.4, -12.1, -8.3], "bonds_at_the_saddle": "Nb–C 3.70 Å", "log10_prefactor": 13.5}, {"step": "cyclo[CCHCHCHCH]* → cyclo[CCCHCHCH]* + H*", "rev-vdW-DF2": [-0.41, 1.01, 4.5, 6.0, 7.1], "r²SCAN+rVV10": [-0.51, 1.19, 2.6, 4.5, 5.8], "optB88-vdW": [-0.38, 1.08, 3.8, 5.5, 6.6], "RPBE": [-0.28, 1.09, 3.7, 5.3, 6.6], "bonds_at_the_saddle": "C–H 1.56 Å", "log10_prefactor": 15.0}, {"step": "cyclo[CCCHCHCH]* → CHCHCHCC*", "rev-vdW-DF2": [-0.07, 1.82, -4.8, -1.5, 0.8], "r²SCAN+rVV10": [0.08, 2.07, -7.4, -3.7, -1.0], "optB88-vdW": [-0.06, 1.74, -3.9, -0.8, 1.4], "RPBE": [0.18, 1.68, -3.2, -0.2, 1.9], "bonds_at_the_saddle": "C–C 2.32 Å", "log10_prefactor": 14.5}, {"step": "CHCHCHCC* → CHCC* + C2H2*", "rev-vdW-DF2": [0.37, 1.68, -3.7, -0.7, 1.5], "r²SCAN+rVV10": [0.25, 1.77, -4.7, -1.5, 0.8], "optB88-vdW": [0.29, 1.68, -3.8, -0.7, 1.4], "RPBE": [0.23, 1.63, -3.1, -0.2, 1.9], "bonds_at_the_saddle": "C–C 2.24 Å", "log10_prefactor": 14.1}, {"step": "SiH4(g) → SiH4*", "times": "2", "rev-vdW-DF2": [-0.85, 0.0, 5.2, 5.1, 5.1], "r²SCAN+rVV10": [-0.91, 0.0, 5.2, 5.1, 5.1], "optB88-vdW": [-0.69, 0.0, 5.2, 5.1, 5.1], "RPBE": [-0.22, 0.0, 4.1, 3.8, 3.6]}, {"step": "C2H2* → CHC* + H*", "rev-vdW-DF2": [-0.17, 0.88, 5.1, 6.5, 7.5], "r²SCAN+rVV10": [-0.12, 1.09, 2.9, 4.7, 5.9], "optB88-vdW": [-0.15, 0.97, 4.1, 5.7, 6.8], "RPBE": [0.01, 1.08, 3.0, 4.8, 6.0], "bonds_at_the_saddle": "C–H 1.50 Å", "log10_prefactor": 14.2}, {"step": "CHC* → CH* + C*", "times": "1/3", "rev-vdW-DF2": [0.39, 1.17, 1.4, 3.5, 5.0], "r²SCAN+rVV10": [0.43, 1.29, 0.1, 2.4, 4.1], "optB88-vdW": [0.35, 1.18, 1.3, 3.4, 4.9], "RPBE": [0.49, 1.25, 0.6, 2.8, 4.4], "bonds_at_the_saddle": "C–C 2.00 Å", "log10_prefactor": 13.8}, {"step": "CHC* → C2* + H*", "times": "2/3", "rev-vdW-DF2": [0.69, 1.63, -2.4, 0.4, 2.3], "r²SCAN+rVV10": [0.72, 1.78, -3.9, -0.9, 1.2], "optB88-vdW": [0.74, 1.67, -2.8, 0.0, 2.0], "RPBE": [0.78, 1.72, -3.3, -0.4, 1.7], "bonds_at_the_saddle": "C–H 1.58 Å", "log10_prefactor": 14.7}, {"step": "C2* + CH* → CHCC*", "times": "1/3", "rev-vdW-DF2": [-0.43, 0.94, 2.9, 4.6, 5.8], "r²SCAN+rVV10": [-0.39, 1.03, 1.9, 3.8, 5.2], "optB88-vdW": [-0.46, 0.93, 3.0, 4.7, 5.9], "RPBE": [-0.4, 0.99, 2.3, 4.2, 5.5], "bonds_at_the_saddle": "C–C 2.00 Å", "log10_prefactor": 12.9}, {"step": "C2* + C* → CCC*", "times": "1/3", "rev-vdW-DF2": [-0.82, 1.23, -0.3, 1.9, 3.6], "r²SCAN+rVV10": [-0.91, 1.28, -0.8, 1.5, 3.2], "optB88-vdW": [-0.86, 1.22, -0.2, 2.0, 3.6], "RPBE": [-0.85, 1.21, -0.1, 2.1, 3.7], "bonds_at_the_saddle": "C–C 2.49 Å", "log10_prefactor": 12.8}, {"step": "SiH4* → SiH3* + H*", "times": "2", "rev-vdW-DF2": [-0.51, 0.03, 13.0, 13.1, 13.1], "r²SCAN+rVV10": [-0.61, 0.04, 13.0, 13.1, 13.1], "optB88-vdW": [-0.59, 0.05, 13.0, 13.0, 13.1], "RPBE": [-0.5, 0.04, 13.0, 13.1, 13.1], "bonds_at_the_saddle": "Si–H 1.98 Å", "log10_prefactor": 13.3}, {"step": "SiH3* → SiH2* + H*", "times": "2", "rev-vdW-DF2": [-0.4, 0.15, 12.4, 12.5, 12.6], "r²SCAN+rVV10": [-0.42, 0.2, 11.9, 12.1, 12.3], "optB88-vdW": [-0.23, 0.34, 10.4, 10.9, 11.2], "RPBE": [-0.38, 0.17, 12.2, 12.3, 12.5], "bonds_at_the_saddle": "Si–H 2.27 Å", "log10_prefactor": 13.9}, {"step": "SiH2* → SiH* + H*", "times": "2", "rev-vdW-DF2": [-0.38, 0.03, 13.0, 13.1, 13.1], "r²SCAN+rVV10": [-0.47, 0.01, 13.0, 13.1, 13.1], "optB88-vdW": [-0.39, 0.04, 13.0, 13.1, 13.1], "RPBE": [-0.31, 0.08, 12.7, 12.8, 12.8], "bonds_at_the_saddle": "Si–H 1.97 Å", "log10_prefactor": 13.3}, {"step": "SiH* → Si* + H*", "times": "2", "rev-vdW-DF2": [0.01, 0.75, 6.1, 7.4, 8.3], "r²SCAN+rVV10": [0.0, 0.91, 4.4, 6.0, 7.1], "optB88-vdW": [-0.05, 0.79, 5.7, 7.1, 8.1], "RPBE": [0.01, 0.77, 5.9, 7.2, 8.2], "bonds_at_the_saddle": "Si–H 1.95 Å", "log10_prefactor": 14.0}, {"step": "CCC* + H* → CHCC*", "times": "1/3", "rev-vdW-DF2": [-0.2, 0.94, 3.6, 5.3, 6.4], "r²SCAN+rVV10": [-0.16, 1.09, 2.0, 3.9, 5.3], "optB88-vdW": [-0.19, 0.99, 3.0, 4.8, 6.1], "RPBE": [-0.27, 0.97, 3.3, 5.0, 6.2], "bonds_at_the_saddle": "C–H 1.72 Å", "log10_prefactor": 13.5}, {"step": "CHCC* + H* → CH2CC*", "times": "5/3", "rev-vdW-DF2": [0.15, 0.98, 2.0, 3.8, 5.1], "r²SCAN+rVV10": [0.19, 1.12, 0.5, 2.5, 4.0], "optB88-vdW": [0.2, 1.08, 1.0, 3.0, 4.3], "RPBE": [0.13, 0.99, 1.9, 3.7, 5.0], "bonds_at_the_saddle": "C–H 1.66 Å", "log10_prefactor": 12.4}, {"step": "CH2CC* + H* → CH3CC*", "times": "5/3", "rev-vdW-DF2": [-0.23, 0.95, 3.5, 5.3, 6.5], "r²SCAN+rVV10": [-0.21, 1.01, 2.8, 4.7, 6.0], "optB88-vdW": [-0.32, 0.93, 3.7, 5.4, 6.6], "RPBE": [-0.52, 0.84, 4.7, 6.2, 7.3], "bonds_at_the_saddle": "C–H 1.68 Å", "log10_prefactor": 13.6}, {"step": "CH3CC* + H* → CH3CCH*", "times": "5/3", "rev-vdW-DF2": [0.16, 0.0, 2.3, 3.9], "r²SCAN+rVV10": [0.11, 1.43, -1.6, 1.0, 2.8], "optB88-vdW": [0.14, 1.37, -1.0, 1.5, 3.2], "RPBE": [-0.04, 1.33, -0.6, 1.8, 3.5], "bonds_at_the_saddle": "C–H 1.48 Å", "log10_prefactor": 13.5}, {"step": "CH3CCH* → CH3CCH(g)", "times": "5/3", "rev-vdW-DF2": [2.55, 2.55, -8.7, -4.1, -0.9], "r²SCAN+rVV10": [2.81, 2.81, -11.5, -6.5, -2.9], "optB88-vdW": [2.5, 2.5, -8.2, -3.7, -0.6], "RPBE": [1.76, 1.76, -0.3, 2.8, 5.0], "log10_prefactor": 18.3}, {"step": "2 H* → H2*", "times": "8/3", "values": "as above"}, {"step": "H2* → H2(g)", "times": "8/3", "values": "as above"}, {"step": "Nb* → Nb(s)", "reaction_energy_eV": {"rev-vdW-DF2": -0.3, "r²SCAN+rVV10": 0.05, "optB88-vdW": -0.34, "RPBE": -0.16}}, {"step": "1/2 Nb(s) + Si* → 1/2 NbSi2(s)", "times": "2", "reaction_energy_eV": {"rev-vdW-DF2": -0.68, "r²SCAN+rVV10": -0.78, "optB88-vdW": -0.56, "RPBE": -0.66}}]}]}, "competing_reactions": {"fastest_steps_of_each_reactant_and_ligand": {"NbCp(CO)4*": [{"step": "NbCp(CO)4* → NbCp(CO)3* + CO*", "values": "as above"}, {"step": "NbCp(CO)4* → NbCp(CO)4(g)", "rev-vdW-DF2": [1.59, 1.59, 3.0, 5.9, 7.9], "r²SCAN+rVV10": [1.74, 1.74, 1.4, 4.6, 6.8], "optB88-vdW": [1.5, 1.5, 4.0, 6.7, 8.6], "RPBE": [-0.58, 0.0, 13.0, 13.1, 13.1], "log10_prefactor": 19.9}, {"step": "NbCp(CO)4* → Nb(cyclo[CCHCHCHCH])(CO)4* + H*", "note": "Its top isn't a converged saddle, but is held where a learned potential's was.", "rev-vdW-DF2": [-0.29, 0.8, 4.7, 5.9, 6.7], "r²SCAN+rVV10": [-0.35, 0.93, 3.4, 4.8, 5.8], "optB88-vdW": [-0.32, 0.9, 3.6, 5.0, 6.0], "RPBE": [0.15, 1.2, 0.5, 2.4, 3.8], "log10_prefactor": 13.0}], "SiH4*": [{"step": "SiH4* → SiH3* + H*", "values": "as above"}, {"step": "SiH4* → SiH4(g)", "rev-vdW-DF2": [0.85, 0.85, 7.3, 8.8, 9.9], "r²SCAN+rVV10": [0.91, 0.91, 6.7, 8.3, 9.4], "optB88-vdW": [0.69, 0.69, 9.1, 10.3, 11.1], "RPBE": [0.22, 0.22, 13.0, 13.1, 13.1], "log10_prefactor": 16.3}], "(Cp)*": [{"step": "(Cp)* → cyclo[CCHCHCHCH]* + H*", "rev-vdW-DF2": [-0.51, 0.97, 4.5, 6.1, 7.2], "r²SCAN+rVV10": [-0.63, 1.01, 4.1, 5.7, 6.9], "optB88-vdW": [-0.46, 0.99, 4.3, 5.9, 7.1], "RPBE": [-0.25, 0.86, 5.7, 7.1, 8.1], "bonds_at_the_saddle": "C–H 1.53 Å", "log10_prefactor": 14.6}, {"step": "(Cp)* → CHCHCHCHCH*", "rev-vdW-DF2": [-0.32, 1.23, 0.1, 2.3, 3.8], "r²SCAN+rVV10": [-0.26, -0.3, 1.9, 3.5], "optB88-vdW": [-0.27, 1.32, -0.9, 1.5, 3.1], "RPBE": [0.07, 1.54, -3.2, -0.4, 1.5], "bonds_at_the_saddle": "C–C 2.03 Å", "log10_prefactor": 13.1}], "CO*": [{"step": "CO* → CO(g)", "values": "as above"}, {"step": "CO* → C* + O*", "rev-vdW-DF2": [-1.03, 1.04, 1.1, 2.9, 4.2], "r²SCAN+rVV10": [-1.07, 1.14, 0.1, 2.1, 3.5], "optB88-vdW": [-1.15, 1.02, 1.3, 3.1, 4.4], "RPBE": [-0.53, 1.43, -3.0, -0.5, 1.3], "bonds_at_the_saddle": "C–O 1.76 Å", "log10_prefactor": 12.1}]}, "the_precursor_alone": {"about": "One dose and purge of the precursor on the clean face at 400 °C, in rev-vdW-DF2's simulation.", "gases_given_off_less_taken_up_per_nm2": {"CO(g)": 10, "NbCp(CO)4(g)": -2.6, "H2(g)": 1.3}, "left_on_each_nm2": {"Nb(cyclo[CCHCHCHCH])*": 2.6, "Si*": 2.0, "O*": 0.053}, "one_of_its_routes": "NbCp(CO)4(g) → Nb(cyclo[CCHCHCHCH])* + 4 CO(g) + 1/2 H2(g)", "steps": [{"step": "NbCp(CO)4(g) → NbCp(CO)4*", "values": "as above"}, {"step": "NbCp(CO)4* → NbCp(CO)3* + CO*", "values": "as above"}, {"step": "NbCp(CO)3* → NbCp(CO)2* + CO*", "values": "as above"}, {"step": "NbCp(CO)2* → NbCp(CO)* + CO*", "values": "as above"}, {"step": "NbCp(CO)* → Nb(Cp)* + CO*", "values": "as above"}, {"step": "Nb(Cp)* → Nb(cyclo[CCHCHCHCH])* + H*", "values": "as above"}, {"step": "CO* → CO(g)", "times": "4", "values": "as above"}, {"step": "2 H* → H2*", "times": "1/2", "values": "as above"}, {"step": "H2* → H2(g)", "times": "1/2", "values": "as above"}]}, "by_thermodynamics": {"about": "Each reactant's most favourable overall reaction by itself or with the film, whatever its rate, among the calculated solids and this network's gases, by rev-vdW-DF2's free energy at 300 °C.", "NbCp(CO)4": {"reaction": "10/3 NbSi2(s) + NbCp(CO)4(g) → 2 SiO2(s) + 13/3 NbC(s) + 14/3 SiC(s) + 5/2 H2(g)", "electronic energy, and free energy at 200, 300 and 400 °C with each gas at 1 bar, in eV": {"rev-vdW-DF2": [-14.26, -14.57, -14.5, -14.44], "r²SCAN+rVV10": [-15.83, -16.14, -16.07, -16.01], "optB88-vdW": [-15.47, -15.78, -15.72, -15.66], "RPBE": [-9.49, -9.8, -9.73, -9.67]}, "agreement": "The functionals agree on the sign at 300 °C, where they differ by up to 6.34 eV, or 45% of its mean size."}, "SiH4": {"reaction": "SiH4(g) → Si(s) + 2 H2(g)", "electronic energy, and free energy at 200, 300 and 400 °C with each gas at 1 bar, in eV": {"rev-vdW-DF2": [-0.24, -0.74, -0.84, -0.94], "r²SCAN+rVV10": [-0.18, -0.69, -0.78, -0.88], "optB88-vdW": [-0.2, -0.7, -0.8, -0.9], "RPBE": [0.0, -0.51, -0.6, -0.7]}, "agreement": "The functionals agree on the sign at 300 °C, where they differ by up to 0.24 eV, or 32% of its mean size."}}, "decomposition_in_the_gas": {"method": "Single points in Gaussian bases in our DFT code, on PBE0-D3(BJ) structures, for the single steps that a search with the learned potential OrbMol-v2 found likeliest. Saddles have transition-state theory's rates, and bonds that break without one a ceiling, from rejoining at every collision. The rates are for 10 Pa of the vapour in 100 Pa of N2, and are forward ones alone, so less is lost where the products rejoin. Surfaces, chains and routes of several steps aren't counted, and can be far faster. Against 5 measured rates of silanes' and aluminium alkyls' eliminations at high pressure, the rates were off by a mean factor of 18.1 in ωB97M-V, 19.8 in PBE0-D3(BJ) and 86.0 in r²SCAN-D4. As free-energy barriers, in ωB97M-V, 8 differences between them of over 0.2 eV (0.68 on average) were 29% off, and 100% had the right sign. So ωB97M-V missed our pass mark (tenfold, with differences under 50% off and 85% right in sign). No transition metal's rate was checked, nor the slowing at low pressure. These rates aren't in the simulation.", "NbCp(CO)4": {"fastest_at_400_°C": "NbCp(CO)4 → NbCp(CO)3 + CO", "doubts": ["Some of these results are doubtful; see the notes after them."], "log10 of a ceiling on the calculated channels' forward rate per second at 200, 300 and 400 °C": {"ωB97M-V": [1.4, 4.4, 5.9], "PBE0-D3(BJ)": [-3.1, 0.7, 3.5], "r²SCAN-D4": [-4.2, -0.1, 2.7], "ωB97M(2)": [-2.1, 1.6, 4.2], "CCSD(T)": [-1.4, 2.2, 4.6]}, "notes_on_the_results": {"doubts": ["The fastest channel, NbCp(CO)4 → NbCp(CO)3 + CO, needs a change of spin, so its real rate may be lower by many powers of ten.", "ωB97M-V's energy of NbCp(CO)4 → NbCp(CO)3 + CO is 26 kJ/mol below CCSD(T)'s 198 (both electronic), so the main value is unsure."]}}, "SiH4": {"fastest_at_400_°C": "SiH4 → SiH2 + H2", "doubts": ["This molecule is one of the check's. At 837 °C and high pressure, ωB97M-V's rate for single molecules is 7.4 times too slow."], "log10 of the calculated channels' forward rate per second at 200, 300 and 400 °C": {"ωB97M-V": [-13.9, -9.4, -6.3], "PBE0-D3(BJ)": [-14.8, -10.2, -6.9], "r²SCAN-D4": [-15.2, -10.5, -7.2], "ωB97M(2)": [-14.9, -10.2, -7.0], "CCSD(T)": [-14.4, -9.8, -6.7]}}}}, "simulated_growth": {"about": "Simulated every 25 °C. Growth is the metal's atoms a nm² in the last cycle, and counts from 0.15. It's unlimited, as in chemical vapour deposition, if it's over 30 or if a dose of the precursor by itself still deposits over a quarter as much after 200 to 1,900 s of it, on the shared steps, which lack any traps or routes that this cycle's add. That deposit may then still be changing, by tenfold or more. What one reactant deposits otherwise is named at about that share, and etching is a net loss of the metal. Such rates assume an endless supply of gas. Self-limited growth needn't be saturated, since the cycle may clear the residues that stop a reactant by itself. A window is where growth is self-limited, the metal's share of the deposit is within 9 at.% of the film's, the precursor doesn't go on depositing with its residues, and no foreign solid is named. One is named only if it's favoured at the end of every dose (in unlimited growth, of the precursor's), among the elements and the incomplete set of compounds, nearly all binary, that were calculated. The face also has to hold over one atom a nm² of each of its foreign elements, even if only in whole ligands, so a solid may be favoured within a window too. Of several, the one that gains most for each of its atoms is named, though another may be more stable. All four functionals put every checked deposition from a halide, a carbonyl or RuO4 too far uphill, by about half of its enthalpy's mean size, so a lack of growth, or etching, may be false even where they agree.", "doubt": "The precursor's carbon has no sink in the model's main runs, so any that stays shuts the face, and limits the growth by assumption. A lack of deposition by the precursor alone, or a window's upper end, is therefore no sign that it's stable. In the other limit, if its carbon can also become graphite with no barrier, which may be too easy, the precursor alone first goes on depositing at 650 °C in rev-vdW-DF2. Only bare C atoms and chains become graphite, so any other fragments can jam the face, and delay that by over 100 K. Near or below the simulated amounts of Nb(Cp)* and Si*, DFT's layers rebuild the face or react, so their saturation is unsure, and a real face may go on reacting.", "rev-vdW-DF2": {"outcomes": {"50 to 650 °C": "no growth of NbSi2, with solid SiC favoured"}, "°C": [100, 150, 200, 250, 300, 350, 400], "Nb in a cycle": [0, 0, 0, 0, 0, 0, 0], "Si in a cycle": [0, 0, 0, 0, 0, 0, 0], "Nb from the precursor alone, with no sink for its carbon": [0, 0, 0, 0, 0, 0, 0], "Nb from the precursor alone, if its residues can form solids, and its carbon graphite, with no barrier": [0, 0, 0, 0, 0, 0, 0], "still_changing_in_the_last_cycle": "575 to 600 °C", "C left in broken ligands by its first dose": [0, 0.0062, 0.33, 5.2, 12, 13, 13], "at_400_°C_where_the_cycles_give_no_growth": {"left_on_each_nm2": {"Si*": 16, "Nb(cyclo[CCHCHCHCH])*": 2.7, "O*": 0.053}, "most_limiting_step": "The face is still slowly filling with C, of which the doses remove less than they bring."}}, "r²SCAN+rVV10": {"outcomes": {"50 to 650 °C": "no growth of NbSi2, with solid SiC favoured"}, "°C": [100, 150, 200, 250, 300, 350, 400], "Nb in a cycle": [0, 0, 0, 0, 0, 0, 0], "Si in a cycle": [0, 0, 0, 0, 0, 0, 0], "Nb from the precursor alone, with no sink for its carbon": [0, 0, 0, 0, 0, 0, 0], "Nb from the precursor alone, if its residues can form solids, and its carbon graphite, with no barrier": [0, 0, 0, 0, 0, 0, 0], "still_changing_in_the_last_cycle": "600 to 625 °C", "C left in broken ligands by its first dose": [0, 0, 0.016, 0.53, 6.1, 12, 13], "at_400_°C_where_the_cycles_give_no_growth": {"left_on_each_nm2": {"Si*": 16, "Nb(cyclo[CCHCHCHCH])*": 2.6}, "most_limiting_step": "The face is still slowly filling with C, of which the doses remove less than they bring."}}, "optB88-vdW": {"outcomes": {"50 to 650 °C": "no growth of NbSi2, with solid SiC favoured"}, "°C": [100, 150, 200, 250, 300, 350, 400], "Nb in a cycle": [0, 0, 0, 0, 0, 0, 0], "Si in a cycle": [0, 0, 0, 0, 0, 0, 0], "Nb from the precursor alone, with no sink for its carbon": [0, 0, 0, 0, 0, 0, 0], "Nb from the precursor alone, if its residues can form solids, and its carbon graphite, with no barrier": [0, 0, 0, 0, 0, 0, 0], "still_changing_in_the_last_cycle": "550 to 575 °C", "C left in broken ligands by its first dose": [0, 0, 0.02, 0.65, 7.2, 13, 13], "at_400_°C_where_the_cycles_give_no_growth": {"left_on_each_nm2": {"Si*": 16, "Nb(cyclo[CCHCHCHCH])*": 2.6, "O*": 0.066}, "most_limiting_step": "The face is still slowly filling with C, of which the doses remove less than they bring."}}, "RPBE": {"outcomes": {"50 to 650 °C": "no growth of NbSi2"}, "°C": [100, 150, 200, 250, 300, 350, 400], "Nb in a cycle": [0, 0, 0, 0, 0, 0, 0], "Si in a cycle": [0, 0, 0, 0, 0, 0, 0], "Nb from the precursor alone, with no sink for its carbon": [0, 0, 0, 0, 0, 0, 0], "Nb from the precursor alone, if its residues can form solids, and its carbon graphite, with no barrier": [0, 0, 0, 0, 0, 0, 0], "C left in broken ligands by its first dose": [0, 0, 0, 0, 0, 0, 0], "at_400_°C_where_the_cycles_give_no_growth": {"left_on_each_nm2": {"Si*": 16}}}, "rev-vdW-DF2, if every adsorbate crowds every other": {"50 to 125 °C": "no growth of NbSi2, with solid SiC favoured", "150 to 200 °C": "no growth of NbSi2", "225 to 575 °C": "no growth of NbSi2, with solid SiC favoured", "600 to 650 °C": "no growth of NbSi2"}}, "one_simulated_cycle": {"about": "Cycle 100 of rev-vdW-DF2's simulation at 400 °C, on each nm². Only the largest amounts are given.", "doses": [{"dose": "NbCp(CO)4", "gases_given_off_less_taken_up": {}, "left_after_its_purge": {"Si*": 16, "Nb(cyclo[CCHCHCHCH])*": 2.7, "O*": 0.053}, "change_in_solids": {}}, {"dose": "SiH4", "gases_given_off_less_taken_up": {}, "left_after_its_purge": {"Si*": 16, "Nb(cyclo[CCHCHCHCH])*": 2.7, "O*": 0.053}, "change_in_solids": {}}]}, "simulated_window_up_to_400_°C": {"rev-vdW-DF2": "none", "r²SCAN+rVV10": "none", "optB88-vdW": "none", "RPBE": "none", "agreement": "No functional has one.", "rev-vdW-DF2, if every adsorbate crowds every other": "none"}}